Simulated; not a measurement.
{"formula": "CuRh2Se4", "space_group": "Fd-3m", "property": "orbital make-up of the electronic states", "method": {"name": "r²SCAN, with Löwdin's projections of the states", "program": "our DFT code", "known_error": "In our tests on 61 crystals, our DFT code and VASP agreed within 0.05 eV on a centre and 1 point on a share nine times in ten, but another choice of orbitals often changes a share by 10 to 60% of itself, and typically moves a centre by 0.1 eV, or by 0.3 for an early metal's d and 0.7 for a metal's p."}, "notes": ["Our DFT code projects the states on free atoms' orbitals, made orthogonal by Löwdin's method, and our own script averages over energy, so counts and shares are approximate.", "A shell's centre is the mean energy of the middle 80% of its filled states, over all its element's atoms, and its marks are the means around their 10% and 90% points. Its count includes its share of the bonds, so a formally empty shell has one too.", "Energies are from the Fermi level, and states are counted down to −12 eV, or −17 for Se 4p. A shell may have gaps between its marks, so its centre is a mean and needn't be a level. Weight in a distant band can pull a mark far out, and the centre too.", "Densities of states are of both spins, and are converged to about 5%, except beside narrow peaks and in dips. Those at the Fermi level are averaged over about 0.1 eV, so beside a steep edge they take in its tail.", "The rest of the states lies in shells that aren't named, such as most elements' outer s, or in no orbital, as between the atoms. Most metals' empty p shells aren't projected on, so their neighbours' counts and shares take in part of that weight.", "These states are calculated without spin–orbit coupling, which would split Se 4p."], "structure": {"origin_choice": 2, "cell": {"a": 10.303}, "sites": [["Cu", "8a", 0.125, 0.125, 0.125], ["Rh", "16d", 0.5, 0.5, 0.5], ["Se", "32e", 0.259, 0.259, 0.259]], "relaxed_in": "r²SCAN", "starting_structure": "a calculated one from the Materials Project"}, "values": {"filled_shells": {"Cu 3d": {"electrons_per_atom": 9.7, "centre_eV": -2.6, "lower_mark_eV": -4.1, "upper_mark_eV": -1.5}, "Rh 4d": {"electrons_per_atom": 8.0, "centre_eV": -2.7, "lower_mark_eV": -5.1, "upper_mark_eV": -0.9}, "Se 4p": {"electrons_per_atom": 4.4, "centre_eV": -3.71, "lower_mark_eV": -5.8, "upper_mark_eV": -0.9}}, "states_at_the_fermi_level_per_eV_per_atom": 0.75, "mean_states_per_eV_per_atom_in_ranges_from_the_fermi_level": {"−1.5 to 0 eV": 0.81, "−0.3 to 0 eV": 0.5, "0 to 0.3 eV": 0.46, "0 to 1.5 eV": 0.27}, "shares_at_the_fermi_level_percent": {"Se 4p": 63, "Rh 4d": 25, "Cu 3d": 10, "the rest": 2}, "states_at_the_fermi_level_per_eV_per_atom_of_its_element": {"Cu 3d": 0.54, "Rh 4d": 0.65, "Se 4p": 0.83}}, "ground_state": {"method": "r²SCAN", "program": "our DFT code", "energy_above_hull_meV_per_atom": 0, "magnetic_order": "none"}, "notes_on_the_results": {"notes": ["Within 1.5 eV of the Fermi level the density of states, per eV and atom and averaged over about 0.1 eV, is highest (1.97) at the lower end of that range. Unaveraged, it is under 0.002, as in a gap or a very light band, from about +0.17 to +0.77 eV."]}, "run_times": {"this_property": ["Our DFT code, r²SCAN single point with density of states (14 atoms, 6×6×6 k-mesh, 11×11×11 k-mesh for the density of states): 10 s on 16 vCPUs (AMD EPYC)."]}}